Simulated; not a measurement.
{"formula": "BaLaNiNbO6", "space_group": "P1", "property": "Bader charges", "method": {"name": "r²SCAN+U (U = 2.4 eV on Ni), with Bader's analysis of the density", "program": "our DFT code", "known_error": "In our tests on over 100 crystals, our DFT code's and VASP's mean charges of an element differed by 0.01 e in the median, and by about 0.3 e at most, in perchlorates, where our DFT code's match a calculation with all the electrons."}, "notes": ["A Bader charge is not an oxidation state: in a salt it's usually smaller, and in an alloy it also counts how the atoms share the space.", "Our own script averages the atoms' charges, and gives any maximum of the density on a bond between two like atoms of a non-metal or metalloid to those atoms.", "The remaining notes are on the crystal's structure and ground state.", "In our tests on oxides of divalent Mn or Ni, the gap in r²SCAN with a U was mostly too narrow, by up to 1.8 eV.", "r²SCAN+U can choose the wrong magnetic order, or give one to a crystal that really has none."], "structure": {"cell": {"a": 5.667, "b": 5.668, "c": 5.694, "alpha": 119.7, "beta": 119.65, "gamma": 90.23}, "sites": [["Ba", "1a", 0, 0, 0], ["La", "1a", 0.4906, 0.5101, 0.9978], ["Ni", "1a", 0.7501, 0.2487, 0.4991], ["Nb", "1a", 0.2512, 0.7495, 0.4993], ["O", "1a", 0.0402, 0.5143, 0.0107], ["O", "1a", 0.066, 0.0486, 0.5304], ["O", "1a", 0.4665, 0.4753, 0.5333], ["O", "1a", 0.4795, 0.9612, 0.9874], ["O", "1a", 0.5354, 0.9542, 0.503], ["O", "1a", 0.9249, 0.5177, 0.4293]], "relaxed_in": "r²SCAN+U (U = 2.4 eV on Ni)", "starting_structure": "a calculated one from the Alexandria database"}, "values": {"mean_charges_e": {"Ba": 1.57, "La": 2.17, "Ni": 1.35, "Nb": 2.8, "O": -1.31}, "mean_basin_volumes_Å3": {"Ba": 20.5, "La": 18.4, "Ni": 8.8, "Nb": 8.7, "O": 12.3}}, "ground_state": {"method": "r²SCAN+U", "program": "our DFT code", "energy_above_hull_meV_per_atom": 30, "magnetic_order": "antiferromagnetic"}, "run_times": {"this_property": ["Our DFT code, r²SCAN+U single point with Bader charges (20 atoms, 180 k-points, spin-polarised): 1.9 min on 16 vCPUs (AMD EPYC)."]}}